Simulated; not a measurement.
{"series": "Loss of OAc from M(OAc) as a radical, in the gas", "what_changes": "the central atom, M", "about": "These values are gathered from the members' own records, and the series may have further members that aren't given here. A pair of members is compared in the methods that have both. The methods disagree on it if two put it in opposite orders, each by more than any stated margin, and it's otherwise too close to tell if one is within that margin. Signs are counted likewise. A percentage is null where the mean size is within the margin. Agreement between methods doesn't show that they're right.", "quantities": [{"quantity": "the reaction's enthalpy at 298 K, in kJ/mol", "methods_and_checks": [{"for": ["Li(OAc)", "Ga(OAc)", "In(OAc)"], "about": "Single points, in Gaussian bases, on PBE0-D3(BJ) structures, with shared vibrational and spin–orbit terms. CCSD(T) is in a triple-zeta basis, with MP2's correction to quadruple zeta. A member may never have been made. The check that follows covers only the members that are marked as within it. On 36 measured main-group bond enthalpies (nearly all to H, halogens or alkyls, and none of them to Ga or In), ωB97M-V is off by a mean of 10 kJ/mol (3.1%), and passes the marks that were set beforehand."}, {"for": ["Cu(OAc)"], "about": "Single points, in Gaussian bases, on PBE0-D3(BJ) structures, with shared vibrational and spin–orbit terms. CCSD(T) is in a triple-zeta basis, with MP2's correction to quadruple zeta. A member may never have been made. The check that follows covers only the members that are marked as within it. On 30 measured transition metals' bond enthalpies (nearly all to F, Cl or methyl, and none of them to Zr or Hf), ωB97M-V is off by a mean of 18 kJ/mol (4.8%), and passes the marks that were set beforehand."}], "members": [{"member": "Li(OAc)", "note": "The DFT code warned of OAc in CCSD(T) (other roots, reference not lowest), so that method's value is less sure.", "ωB97M-V": 514.1, "PBE0-D3(BJ)": 477.4, "r²SCAN-D4": 466.4, "ωB97M(2)": 500.2, "CCSD(T)": 509.8}, {"member": "Cu(OAc)", "note": "The DFT code warned of Cu in CCSD(T) (reference not lowest), so that method's value is less sure. The DFT code warned of OAc in CCSD(T) (other roots, reference not lowest), so that method's value is less sure.", "ωB97M-V": 350.7, "PBE0-D3(BJ)": 310.9, "r²SCAN-D4": 308.7, "ωB97M(2)": 345.2, "CCSD(T)": 358.5}, {"member": "Ga(OAc)", "note": "The DFT code warned of OAc in CCSD(T) (other roots, reference not lowest), so that method's value is less sure.", "ωB97M-V": 460.3, "PBE0-D3(BJ)": 437.1, "r²SCAN-D4": 428.3, "ωB97M(2)": 460.2, "CCSD(T)": 458.4}, {"member": "In(OAc)", "note": "In has a degenerate ground state, whose spin–orbit lowering (about 19 kJ/mol to first order) is treated only roughly, and may be missed in part or wholly. Every method shares that error. The DFT code warned of OAc in CCSD(T) (other roots, reference not lowest), so that method's value is less sure.", "ωB97M-V": 428.5, "PBE0-D3(BJ)": 404.4, "r²SCAN-D4": 397.4, "ωB97M(2)": 427.8, "CCSD(T)": 427.8}], "agreement": {"margin": 4.0, "all methods": {"on_each_member's_sign": {"agree": 4, "disagree": 0}, "on_each_pair's_order": {"agree": 6, "disagree": 0}}, "PBE0-D3(BJ) against ωB97M-V": {"on_each_member's_sign": {"agree": 4, "disagree": 0}, "on_each_pair's_order": {"agree": 6, "disagree": 0}, "mean_difference": -31.0, "mean_absolute_difference_as_percent_of_the_mean_size": 7.1, "mean_absolute_difference_in_changes_between_members_as_percent_of_their_mean_size": 12.0}, "r²SCAN-D4 against ωB97M-V": {"on_each_member's_sign": {"agree": 4, "disagree": 0}, "on_each_pair's_order": {"agree": 6, "disagree": 0}, "mean_difference": -38.2, "mean_absolute_difference_as_percent_of_the_mean_size": 8.7, "mean_absolute_difference_in_changes_between_members_as_percent_of_their_mean_size": 11.5}, "ωB97M(2) against ωB97M-V": {"on_each_member's_sign": {"agree": 4, "disagree": 0}, "on_each_pair's_order": {"agree": 6, "disagree": 0}, "mean_difference": -5.05, "mean_absolute_difference_as_percent_of_the_mean_size": 1.2, "mean_absolute_difference_in_changes_between_members_as_percent_of_their_mean_size": 8.9}, "CCSD(T) against ωB97M-V": {"on_each_member's_sign": {"agree": 4, "disagree": 0}, "on_each_pair's_order": {"agree": 6, "disagree": 0}, "mean_difference": 0.225, "mean_absolute_difference_as_percent_of_the_mean_size": 0.8, "mean_absolute_difference_in_changes_between_members_as_percent_of_their_mean_size": 7.2}}}]}